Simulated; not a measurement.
{"series": "Cl atoms through sheets with a six-atom hole (one ring) whose 6 rim atoms each carry one H", "what_changes": "the sheet", "about": "These values are gathered from the members' own records, and the series may have further members that aren't given here. A pair of members is compared in the methods that have both. The methods disagree on it if two put it in opposite orders, each by more than any stated margin, and it's otherwise too close to tell if one is within that margin. Signs are counted likewise. A percentage is null where the mean size is within the margin. Agreement between methods doesn't show that they're right.", "quantities": [{"quantity": "the barrier for one neutral atom to pass through, from where it lands on the upper face (0 where it falls into the opening; a low one can hide a deep trap, as it leaves out the energy to get away), in eV", "methods_and_checks": ["Plane-wave PAW DFT in VASP 6.6.1, on a neutral, free-standing sheet. r²SCAN+rVV10 (in TaS₂ and NbS₂, rev-vdW-DF2) relaxed the minima and paths, which the learned potential PET-MAD-S 1.6 proposed, and the other functionals are single points at its structures. Energies are static, with no zero-point terms. This kind missed its only measured barrier: r²SCAN+rVV10 gives 4.2 eV for H through flat graphene, four times the 1.0 eV that one lab infers for it (Sun et al., arXiv:1912.09220), perhaps of another process. H's binding to graphene is within 3% of a value inferred from its lifetime on graphite, and Si's bond in graphene's vacancy within 4% of its imaged length. Six of seven observed sites or moments are right. The exception is H on h-BN, which is seen on B in a thin film, and here rests unbonded. Nothing is checked for the chalcogenides, or for a barrier at a defect. The search can miss a lower path or minimum. Two random cases that were searched again, harder and from another seed, gave the same within 1 meV, which is too few to say how often. The cell's size is still untested for atoms. The other functionals are at the main one's lattice constant, so part of their spread is strain. In graphene and h-BN, RPBE gains about 0.8 eV for each Å by which the sheet's bonds lengthen in all, which can be most of a low barrier, and rev-vdW-DF2 a third of that. "], "members": [{"member": "graphene", "r²SCAN+rVV10": 1.66, "HSE06+D3(BJ)": 1.64, "rev-vdW-DF2": 1.54, "RPBE+D3(0)": 1.57}, {"member": "monolayer h-BN", "r²SCAN+rVV10": 0.73, "HSE06+D3(BJ)": 0.72, "rev-vdW-DF2": 0.72, "RPBE+D3(0)": 0.73}], "agreement": {"margin": 0.1, "all methods": {"on_each_member's_sign": {"agree": 2, "disagree": 0}, "on_each_pair's_order": {"agree": 1, "disagree": 0}}, "HSE06+D3(BJ) against r²SCAN+rVV10": {"on_each_member's_sign": {"agree": 2, "disagree": 0}, "on_each_pair's_order": {"agree": 1, "disagree": 0}, "mean_difference": -0.015, "mean_absolute_difference_as_percent_of_the_mean_size": 1.3, "mean_absolute_difference_in_changes_between_members_as_percent_of_their_mean_size": 1.1}, "rev-vdW-DF2 against r²SCAN+rVV10": {"on_each_member's_sign": {"agree": 2, "disagree": 0}, "on_each_pair's_order": {"agree": 1, "disagree": 0}, "mean_difference": -0.065, "mean_absolute_difference_as_percent_of_the_mean_size": 5.4, "mean_absolute_difference_in_changes_between_members_as_percent_of_their_mean_size": 11.8}, "RPBE+D3(0) against r²SCAN+rVV10": {"on_each_member's_sign": {"agree": 2, "disagree": 0}, "on_each_pair's_order": {"agree": 1, "disagree": 0}, "mean_difference": -0.045, "mean_absolute_difference_as_percent_of_the_mean_size": 3.8, "mean_absolute_difference_in_changes_between_members_as_percent_of_their_mean_size": 9.7}}}, {"quantity": "the atom's binding energy in the deepest minimum that was found at the opening with the sheet's atoms in their places, from the free atom (positive where it binds), in eV", "methods_and_checks": ["Plane-wave PAW DFT in VASP 6.6.1, on a neutral, free-standing sheet. r²SCAN+rVV10 (in TaS₂ and NbS₂, rev-vdW-DF2) relaxed the minima and paths, which the learned potential PET-MAD-S 1.6 proposed, and the other functionals are single points at its structures. Energies are static, with no zero-point terms. This kind missed its only measured barrier: r²SCAN+rVV10 gives 4.2 eV for H through flat graphene, four times the 1.0 eV that one lab infers for it (Sun et al., arXiv:1912.09220), perhaps of another process. H's binding to graphene is within 3% of a value inferred from its lifetime on graphite, and Si's bond in graphene's vacancy within 4% of its imaged length. Six of seven observed sites or moments are right. The exception is H on h-BN, which is seen on B in a thin film, and here rests unbonded. Nothing is checked for the chalcogenides, or for a barrier at a defect. The search can miss a lower path or minimum. Two random cases that were searched again, harder and from another seed, gave the same within 1 meV, which is too few to say how often. The cell's size is still untested for atoms. The other functionals are at the main one's lattice constant, so part of their spread is strain. In graphene and h-BN, RPBE gains about 0.8 eV for each Å by which the sheet's bonds lengthen in all, which can be most of a low barrier, and rev-vdW-DF2 a third of that. "], "members": [{"member": "graphene", "r²SCAN+rVV10": 1.66, "HSE06+D3(BJ)": 1.44, "rev-vdW-DF2": 1.73, "RPBE+D3(0)": 1.69}, {"member": "monolayer h-BN", "r²SCAN+rVV10": 0.76, "HSE06+D3(BJ)": 0.51, "rev-vdW-DF2": 0.91, "RPBE+D3(0)": 0.83}], "agreement": {"margin": 0.1, "all methods": {"on_each_member's_sign": {"agree": 2, "disagree": 0}, "on_each_pair's_order": {"agree": 1, "disagree": 0}}, "HSE06+D3(BJ) against r²SCAN+rVV10": {"on_each_member's_sign": {"agree": 2, "disagree": 0}, "on_each_pair's_order": {"agree": 1, "disagree": 0}, "mean_difference": -0.235, "mean_absolute_difference_as_percent_of_the_mean_size": 19.4, "mean_absolute_difference_in_changes_between_members_as_percent_of_their_mean_size": 3.3}, "rev-vdW-DF2 against r²SCAN+rVV10": {"on_each_member's_sign": {"agree": 2, "disagree": 0}, "on_each_pair's_order": {"agree": 1, "disagree": 0}, "mean_difference": 0.11, "mean_absolute_difference_as_percent_of_the_mean_size": 9.1, "mean_absolute_difference_in_changes_between_members_as_percent_of_their_mean_size": 8.9}, "RPBE+D3(0) against r²SCAN+rVV10": {"on_each_member's_sign": {"agree": 2, "disagree": 0}, "on_each_pair's_order": {"agree": 1, "disagree": 0}, "mean_difference": 0.05, "mean_absolute_difference_as_percent_of_the_mean_size": 4.1, "mean_absolute_difference_in_changes_between_members_as_percent_of_their_mean_size": 4.4}}}]}